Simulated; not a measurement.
{"material": "amorphous Si₅₀B₃₁Ti₁₉ oxide", "nominal_atomic_percent": {"B": 10.9, "O": 64.85, "Si": 17.57, "Ti": 6.68}, "how_its_cells_were_made": "The learned potential PET-MAD-S 1.6 cooled 6 melts of about 99 atoms (starting temperature 4300 to 4500 K) at 120 K/ps, with its pressure corrected to DFT's, to 45% of their starting temperature, and then to 300 K in a few ps. VASP, in r²SCAN+rVV10 without spin, then relaxed each glass's atoms and volume at 0 K. Springs kept the hot anions from pairing. So fast a quench leaves more disorder than a real glass has, and the composition may really crystallise or unmix.", "cell": "Number 4 of 6. One cell's values scatter about the glass's.", "atoms_in_the_cell": {"B": 12, "O": 66, "Si": 18, "Ti": 6}, "structure": {"method": "A learned potential's quench, last relaxed in r²SCAN+rVV10 by our DFT code.", "cubic_cell_side_angstrom": 11.275, "positions_angstrom": {"B": [[9.44, 7.25, 0.63], [0.18, 10.52, 9.88], [9.34, 1.92, 1.2], [1.0, 4.75, 3.83], [6.6, 10.6, 11.21], [1.11, 4.43, 6.25], [0.02, 2.58, 2.58], [2.17, 0.73, 10.51], [10.12, 10.88, 1.69], [7.71, 5.83, 1.82], [3.51, 9.82, 9.99], [11.04, 8.72, 1.86]], "O": [[10.09, 7.75, 1.71], [3.07, 4.44, 9.57], [1.68, 4.76, 5.05], [5.55, 7.46, 8.0], [5.98, 9.78, 0.84], [3.43, 0.29, 1.73], [8.86, 3.9, 5.04], [5.37, 5.52, 9.85], [5.48, 7.58, 4.16], [4.04, 4.85, 0.7], [9.81, 6.17, 5.86], [4.24, 3.15, 6.12], [9.61, 10.64, 2.95], [10.95, 9.92, 1.18], [0.41, 7.82, 5.2], [6.0, 0.55, 10.97], [6.43, 5.37, 1.62], [3.75, 8.94, 11.0], [6.7, 9.13, 5.98], [7.29, 0.56, 2.81], [4.22, 5.54, 3.2], [7.38, 3.09, 3.07], [3.05, 1.97, 4.03], [0.82, 8.53, 2.69], [0.78, 5.96, 3.26], [2.77, 7.53, 4.04], [0.9, 6.04, 9.69], [2.6, 1.88, 11.09], [8.17, 10.3, 7.85], [8.17, 2.35, 0.63], [3.92, 0.47, 6.01], [6.41, 4.8, 4.78], [8.32, 5.54, 3.01], [2.83, 6.85, 8.29], [2.34, 10.6, 4.25], [9.05, 4.4, 7.65], [10.89, 7.66, 7.74], [3.53, 9.04, 6.09], [9.74, 0.65, 0.92], [8.08, 1.2, 9.33], [7.37, 9.32, 3.47], [8.3, 11.03, 5.22], [0.63, 1.35, 2.53], [1.71, 4.67, 7.43], [8.31, 6.49, 0.79], [4.19, 6.14, 5.86], [4.96, 10.14, 4.23], [7.62, 3.81, 9.74], [4.78, 7.36, 1.44], [9.9, 7.49, 10.64], [0.89, 0.4, 10.19], [10.07, 2.78, 1.97], [0.78, 9.28, 9.84], [6.16, 7.88, 10.5], [5.3, 2.1, 1.81], [11.14, 3.86, 6.24], [9.32, 8.77, 5.99], [7.72, 10.21, 10.53], [0.61, 3.6, 3.25], [6.39, 4.49, 7.52], [10.14, 10.65, 9.52], [5.13, 2.91, 10.52], [5.63, 1.75, 4.45], [3.67, 9.5, 8.7], [3.27, 11.16, 10.31], [7.68, 6.3, 8.91]], "Si": [[8.57, 10.93, 9.3], [4.87, 5.76, 1.74], [4.13, 6.71, 4.33], [8.14, 9.82, 6.32], [5.16, 8.46, 0.34], [6.19, 6.8, 9.32], [6.11, 9.02, 4.46], [9.71, 4.59, 6.2], [4.2, 1.85, 5.18], [3.65, 10.36, 5.18], [7.71, 4.74, 8.45], [6.35, 1.87, 3.01], [2.11, 5.46, 8.77], [8.15, 10.74, 3.62], [10.42, 7.62, 6.19], [4.41, 4.38, 10.46], [1.18, 7.44, 3.82], [7.75, 4.35, 3.97]], "Ti": [[7.11, 2.26, 10.46], [0.01, 7.62, 9.5], [2.26, 0.68, 3.05], [5.27, 4.64, 6.14], [3.91, 8.08, 7.6], [4.31, 1.3, 0.48]]}}, "density": {"method": "The volume that VASP's r²SCAN+rVV10 gave after the learned potential's quench.", "known_error": "It was 4% from the measured density (root mean square) in 45 oxide glasses and dense films.", "g_per_cm3": 2.29}, "thermal_conductivity": {"method": "Calculated by the harmonic theory of Allen and Feldman, in r²SCAN+rVV10 without spin, by our plane-wave PAW DFT code. That relaxed the cell's atoms again at its volume, to 0.003 eV/Å, and found its force constants by perturbation theory, at 500 eV and Γ. They were interpolated to 4×4×4 wavevectors, with the long-ranged forces of the Born charges. A mode's diffusivity sums its couplings to the others by the heat flux, and we gave that sum's delta function a Gaussian's standard deviation of 1.6 meV, which is four spacings of the lower half of the modes. The modes have Bose–Einstein statistics, and the structure is frozen at every temperature. Anharmonicity, the long free paths of sound waves, any electrons' heat and a film's interfaces are left out.", "known_error": "It usually reads low, and it failed its check on films. For about 55 bulk oxide glasses at room temperature, it gave a median 0.8 of the measured value, and 0.65 to 1.1 for eight in ten. About a quarter of those were measured as diffusivities, which we multiplied by our own heat capacities. For 19 oxide and nitride films the median was 0.8 too, but that range was 0.5 to 1.6, and it predicted the changes between one laboratory's films no better than assuming none. In–Zn and In–Ga–Zn oxides read 0.45 to 0.75, and no oxide of Hf or Zr could be checked. Other temperatures are nearly unchecked, and the cold values can be much lower still, as Si₃N₄'s was at 100 K.", "cautions": ["Some of these results are doubtful; see the notes after them."], "at_300_k_w_per_m_k": 0.701, "along_x_y_and_z_at_300_k_w_per_m_k": [0.742, 0.669, 0.691], "by_temperature_w_per_m_k": {"100 K": 0.37, "150 K": 0.496, "200 K": 0.584, "250 K": 0.649, "300 K": 0.701, "400 K": 0.776, "500 K": 0.827, "600 K": 0.863}, "notes_on_the_results": {"cautions": ["In this cell, some interpolated modes away from Γ are imaginary, and are left out."]}}, "dielectric_response": {"method": "Perturbation theory in r²SCAN+rVV10 by our DFT code, on a shifted 2×2×2 mesh, with the ions' part from the harmonic modes at Γ. One soft mode can dominate that part in a cell.", "known_error": "These weren't themselves checked against measurements. In 356 oxide cells both constants were a median 2% above those of a method in VASP, whose static constant erred by about 25% against measured oxides. That one was 1.6 to 1.8 times too high for five of nine films with much La or Zr, and only 0.4 to 0.6 of the four highest measured constants, those of Nb₂O₅, SrTa₂O₆, LaLuO₃ and a bismuth borate.", "electronic_dielectric_constant": 2.47, "static_dielectric_constant": 4.85, "mean_born_charges_e": {"B": 2.43, "O": -1.72, "Si": 3.4, "Ti": 3.89}}, "run_times": ["r²SCAN+rVV10 relaxation, perturbation theory with a field and Allen–Feldman sums in our DFT code (102 atoms): 486 s on 16 vCPUs (AMD EPYC)."]}